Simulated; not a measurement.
{"formula": "Cu2Cd0.667Mg0.333SiSe4", "space_group": "Pmn2_1", "property": "random alloy", "of": {"alloy": "Cu2Cd1-xMgxSiSe4", "x": 0.333}, "method": {"name": "r²SCAN on a special quasirandom cell of 96 atoms, at 0 K and without the entropy of mixing; the gap is HSE06's without spin–orbit coupling, self-consistent on one k-point, plus what a dense mesh adds in the end members, and with degenerate band edges averaged", "program": "The DFT code, and icet 4.0 for the arrangement", "known_error": "In our tests on 80 compounds of Cu or Ag, HSE06 missed the measured gap by 0.35 eV on average, and was usually too narrow."}, "notes": ["The gap with spin–orbit coupling is HSE06's, less the 0.02 eV that the coupling takes from the end members' gaps in r²SCAN, in proportion.", "In our tests two codes' mixing energies differed by up to 1.3 meV per atom, which here would be 0.05 eV in the interaction parameter.", "The cell holds only 4 Mg atoms, so it is a rough stand-in for a random alloy, above all for the bowing.", "The distances are means over each shared site's 4 nearest atoms.", "The formation energy is relative to fcc Cu, hcp Cd, hcp Mg, diamond Si and trigonal Se."], "values": {"band_gap_eV": 1.73, "band_gap_with_spin_orbit_eV": 1.71, "gap_type": "direct", "valence_top_at": "Γ", "conduction_bottom_at": "Γ", "bowing_at_this_x_eV": 0.08, "end_members_gaps_in_this_structure_eV": {"Cu2CdSiSe4": 1.57, "Cu2MgSiSe4": 2.1}, "mixing_energy_meV_per_atom": 0.3, "interaction_parameter_eV_per_shared_site": 0.01, "formation_energy_eV_per_atom": -0.53, "density_g_per_cm3": 5.17, "volume_Å3_per_atom": 22.26, "volume_above_vegards_law_percent": 0.0, "mean_nearest_neighbour_distances_Å": {"Cd–Se": 2.66, "Mg–Se": 2.6}}, "structure": {"cell": {"a": 7.997, "b": 6.798, "c": 6.553}, "sites": [["Cu", "4b", 0.2519, 0.1758, 0], [{"Cd": 0.667, "Mg": 0.333}, "2a", 0, 0.6523, 0.007], ["Si", "2a", 0, 0.3226, 0.5077], ["Se", "2a", 0, 0.2961, 0.1571], ["Se", "2a", 0, 0.6476, 0.6045], ["Se", "4b", 0.2289, 0.1579, 0.634]], "relaxed_in": "r²SCAN", "starting_structure": "one between the relaxed Cu2CdSiSe4 and Cu2MgSiSe4, both begun in the structure of Cu2CdSiSe4, which is a calculated one from the Materials Project"}, "ground_state": {"method": "r²SCAN", "program": "dft", "energy_above_hull_meV_per_atom": 5}, "notes_on_the_results": {"notes": ["Among measured and predicted phases the hull is of Cu2CdSiSe4 (Pmn2_1), Cu3SiSe4 (I-42m), Mg2SiSe4 (Pnma) and Cu, and lies 5 meV per atom below the end members in this structure, from which the mixing energy is taken.", "The structure is the supercell's average, in Cu2CdSiSe4's symmetry, and the atoms lie up to 0.06 Å from its sites. A learned potential took the relaxation's first steps, and DFT finished it."]}, "run_times": {"this_property": ["r²SCAN single point, 3 runs (16 atoms): from 34 s (120 k-points) to 53 s (128 k-points) on 4 vCPUs (AMD EPYC), summing to 2.1 min.", "r²SCAN relaxation (16 atoms, 54 k-points, 5 steps): 16 s on 16 vCPUs (AMD EPYC).", "r²SCAN single point with band energies (16 atoms, 72 k-points, bands at 93 k-points): 30 s on 16 vCPUs (AMD EPYC).", "r²SCAN single point with band energies (16 atoms, 72 k-points, bands at 4 k-points): 37 s on 4 vCPUs (AMD EPYC).", "The learned potential PET-MAD, first guess at the structure, which DFT may not use (16 atoms): 10 s on 4 vCPUs (AMD EPYC).", "r²SCAN single point, 4 runs (16 atoms): from 29 s (48 k-points) to 40 s (120 k-points) on 4 vCPUs (AMD EPYC), summing to 2.3 min.", "r²SCAN relaxation (16 atoms, 36 k-points, 4 steps): 24 s on 4 vCPUs (AMD EPYC).", "r²SCAN relaxation (96 atoms, 2×2×2 k-mesh, 4 steps): 2.7 min on 16 vCPUs (AMD EPYC).", "r²SCAN single point with band energies, 2 runs: 15 s (16 atoms, 36 k-points, bands at 66 k-points) and 33 s (96 atoms, 1 k-point, bands at 2 k-points) on 16 vCPUs (AMD EPYC).", "r²SCAN single point with band energies, 3 runs (16 atoms): from 13 s (6 k-points, bands at 3 k-points) to 17 s (36 k-points, bands at 4 k-points) on 4 vCPUs (AMD EPYC), summing to 43 s.", "The learned potential PET-MAD, relaxations of the shaken end members, with the choice of their supercell (96 atoms): 62 s on 4 vCPUs (AMD EPYC).", "HSE06 single point with band energies, 4 runs (16 atoms, bands at 3 k-points): from 34 s (6 k-points) to 70 s (54 k-points) on 16 vCPUs (AMD EPYC), summing to 3.2 min.", "icet and the learned potential PET-MAD, search for a special quasirandom structure, and its relaxation to start DFT from (96 atoms): 28 s on 4 vCPUs (AMD EPYC).", "r²SCAN+SOC single point with band energies, 2 runs (16 atoms, 6 k-points, bands at 3 k-points): 38 to 39 s each on 4 vCPUs (AMD EPYC).", "HSE06 single point with unfolded bands (96 atoms, 1 k-point, bands at 2 k-points): 31 min on 32 vCPUs (AMD EPYC).", "Together these used 19 vCPU-hours.", "Its runs, timed or not, include those on its pure end members."]}}